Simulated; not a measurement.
{"formula": "LiSrGaN2", "space_group": "C2/m", "property": "Bader charges", "method": {"name": "r²SCAN, with Bader's analysis of the density", "program": "our DFT code", "known_error": "In our tests on over 100 crystals, our DFT code's and VASP's mean charges of an element differed by 0.01 e in the median, and by about 0.3 e at most, in perchlorates, where our DFT code's match a calculation with all the electrons."}, "notes": ["A Bader charge is not an oxidation state: in a salt it's usually smaller, and in an alloy it also counts how the atoms share the space.", "Our own script averages the atoms' charges, and gives any maximum of the density on a bond between two like atoms of a non-metal or metalloid to those atoms.", "The remaining notes are on the crystal's structure and ground state.", "The gap in r²SCAN is typically 20 to 30% too narrow, by our tests."], "structure": {"cell": {"a": 6.071, "b": 10.126, "c": 12.654, "beta": 91.32}, "sites": [["Li", "4i", 0.0936, 0, 0.4177], ["Li", "8j", 0.1299, 0.1829, 0.1818], ["Sr", "4g", 0, 0.3193, 0], ["Sr", "4h", 0, 0.3338, 0.5], ["Sr", "4i", 0.4469, 0, 0.243], ["Ga", "4i", 0.1081, 0, 0.9115], ["Ga", "8j", 0.1515, 0.1626, 0.6879], ["N", "4i", 0.2181, 0, 0.066], ["N", "4i", 0.2486, 0, 0.6096], ["N", "8j", 0.1733, 0.178, 0.3502], ["N", "8j", 0.2027, 0.1593, 0.8429]], "relaxed_in": "r²SCAN", "starting_structure": "a measured one from the Crystallography Open Database"}, "values": {"mean_charges_e": {"Li": 0.86, "Sr": 1.46, "Ga": 1.44, "N": -1.88}, "mean_basin_volumes_Å3": {"Li": 3.0, "Sr": 17.0, "Ga": 10.2, "N": 17.3}}, "ground_state": {"method": "r²SCAN", "program": "our DFT code", "energy_above_hull_meV_per_atom": 0, "magnetic_order": "none"}, "run_times": {"this_property": ["Our DFT code, r²SCAN single point with Bader charges (30 atoms, 96 k-points): 30 s on 16 vCPUs (Intel Xeon)."]}}